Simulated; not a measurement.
{"formula": "La3SbS6", "space_group": "Cmc2_1", "property": "Seebeck coefficient against doping and temperature", "of": {"carriers": "holes"}, "method": {"name": "Boltzmann equation at a constant relaxation time, on HSE06's bands with spin–orbit coupling, as our own script fitted them to its levels and r²SCAN's", "program": "The DFT code and BoltzTraP2 26.3.1", "known_error": "In our only tests with gaps over 1 eV in r²SCAN, on three oxides and TiCoSb, whose gaps reach 2.2 eV, it fell short of all 14 measured coefficients, typically by a third. Our checks add no k-points between the lines that a note describes, so a value can occasionally be off by several times what they show, above all where many bands cross near an edge, as in a supercell."}, "notes": ["Each mass is that of one parabolic band with as many holes and the same conductivity or Seebeck coefficient.", "The values without an axis are for grains of all orientations side by side.", "While one sign of carrier conducts, the coefficient depends on how the relaxation time changes with energy, and not on its length. The second set of values has scattering in proportion to the density of states, which in doped crystals missed measurements by more, nearly always falling short, and sometimes had the wrong sign.", "The highest power factor is sought among the dopings of 10¹⁷ to 10²¹ per cm³ that give the coefficient the carriers' own sign, and leave the Fermi level within 0.5 eV of the gap.", "Doping only moves the Fermi level in the static crystal's bands, which is crude at 10²¹ per cm³. Phonon drag and polarons are left out, and whether the crystal can be so doped or so heated isn't calculated.", "The remaining notes are on the crystal's structure and ground state.", "The gap in r²SCAN+rVV10 is typically 20 to 30% too narrow, by our tests."], "values": {"net_doping_per_cm3": [1e+18, 1e+19, 1e+20, 1e+21], "seebeck_coefficient_microvolt_per_K": {"300 K": [678, 480, 282, 84], "600 K": [718, 520, 320, 112], "900 K": [735, 536, 337, 129]}, "seebeck_coefficient_with_scattering_by_density_of_states_microvolt_per_K": {"300 K": [678, 480, 290, 118], "600 K": [738, 540, 341, 132], "900 K": [752, 554, 354, 144]}, "seebeck_coefficient_by_axis_microvolt_per_K": {"a": {"300 K": [668, 469, 270, 57], "600 K": [694, 496, 296, 81], "900 K": [708, 510, 310, 97]}, "b": {"300 K": [672, 473, 275, 74], "600 K": [706, 507, 308, 95], "900 K": [721, 522, 323, 113]}, "c": {"300 K": [684, 486, 289, 94], "600 K": [728, 530, 330, 124], "900 K": [745, 546, 347, 139]}}, "conductivity_over_relaxation_time_1e18_per_ohm_m_s": {"300 K": [0.0092, 0.092, 0.9, 7.5], "600 K": [0.0075, 0.075, 0.74, 6.6], "900 K": [0.0065, 0.065, 0.64, 5.7]}, "conductivity_over_relaxation_time_by_axis_1e18_per_ohm_m_s": {"a": {"300 K": [0.0054, 0.054, 0.52, 3.8], "600 K": [0.0038, 0.038, 0.37, 2.8], "900 K": [0.0029, 0.029, 0.29, 2.2]}, "b": {"300 K": [0.0058, 0.058, 0.56, 4.5], "600 K": [0.0044, 0.044, 0.43, 3.6], "900 K": [0.0036, 0.036, 0.35, 2.9]}, "c": {"300 K": [0.016, 0.16, 1.6, 14], "600 K": [0.014, 0.14, 1.4, 13], "900 K": [0.013, 0.13, 1.3, 12]}}, "undoped_seebeck_coefficient_microvolt_per_K": {"900 K": null}, "undoped_seebeck_coefficient_with_scattering_by_density_of_states_microvolt_per_K": {"900 K": null}, "undoped_seebeck_coefficient_by_axis_microvolt_per_K": {"a": {"900 K": null}, "b": {"900 K": null}, "c": {"900 K": null}}, "undoped_conductivity_over_relaxation_time_1e18_per_ohm_m_s": {"900 K": null}, "undoped_conductivity_over_relaxation_time_by_axis_1e18_per_ohm_m_s": {"a": {"900 K": null}, "b": {"900 K": null}, "c": {"900 K": 5.1e-05}}, "undoped_carriers_of_each_sign_per_cm3": {"900 K": 2300000000000000.0}, "fermi_level_below_the_valence_band_top_eV": {"300 K": [-0.15, -0.09, -0.03, 0.06], "600 K": [-0.34, -0.22, -0.1, 0.05], "900 K": [-0.54, -0.36, -0.18, 0.03]}, "conductivity_mass_in_electron_masses": {"300 K": [3.1, 3.1, 3.1, 3.8], "600 K": [3.7, 3.7, 3.8, 4.3], "900 K": [4.3, 4.3, 4.4, 4.9]}, "seebeck_mass_in_electron_masses": {"300 K": [4.2, 4.2, 4.1, 2.9], "600 K": [2.8, 2.8, 2.8, 2.1], "900 K": [2.2, 2.2, 2.1, 1.7]}, "highest_power_factor_over_relaxation_time_1e10_W_per_m_K2_s": {"300 K": 9.1, "600 K": 11, "900 K": 12}, "doping_at_that_power_factor_per_cm3": {"300 K": 3e+20, "600 K": 4e+20, "900 K": 5e+20}, "seebeck_coefficient_at_that_power_factor_microvolt_per_K": {"300 K": 184, "600 K": 191, "900 K": 194}, "gap_of_these_bands_eV": 1.96}, "structure": {"cell": {"a": 11.065, "b": 13.846, "c": 7.078}, "sites": [["La", "4a", 0, 0.0998, 0], ["La", "8b", 0.186, 0.3979, 0.0814], ["Sb", "4a", 0, 0.326, 0.6091], ["S", "4a", 0, 0.2699, 0.2306], ["S", "4a", 0, 0.4849, 0.8358], ["S", "8b", 0.162, 0.2412, 0.7846], ["S", "8b", 0.1638, 0.024, 0.2892]], "relaxed_in": "r²SCAN+rVV10", "starting_structure": "a calculated one from the Alexandria database"}, "ground_state": {"method": "r²SCAN+rVV10", "program": "dft", "energy_above_hull_meV_per_atom": 49, "magnetic_order": "none"}, "notes_on_the_results": {"notes": ["The bands are r²SCAN's, corrected by a fit to HSE06's own levels at 35 k-points. Near the edges the fit misses a point that is left out of it by about 6 meV, on average.", "The bands have a gap of 1.96 eV. HSE06 places f bands only roughly, so these results would be unreliable if the narrow f bands of La lay near a band edge, which this calculation doesn't tell.", "Within 0.3 eV of their top, the valence bands have maxima at a point near k = (0, 1, 0.22) (2 valleys), at the zone-boundary point k = (0.5, 0.5, 0) (2 valleys, 0.01 eV lower) and at the zone-boundary point k = (0, 0, 0.5) (one valley, in one spin–orbit branch, 0.27 eV lower). Here k is in the reciprocal axes of the conventional cell. Valleys with a barrier of under 15 meV between them count as one. Where the coupling parts the spins, a valley that is named for a point may lie beside it. Where two bands cross, the interpolation can make the crossing look like a valley.", "The sums count the calculated bands' states within 1.2 eV of the band edges, with BoltzTraP2's limit on the Fermi function's argument (fd._FD_XMAX) set to 60. For the second set, our script finds the mean squared velocity at each energy in bins of 0.005 meV, on up to eight randomly shifted k-meshes.", "BoltzTraP2 interpolated the bands from 1,494 k-points that symmetry leaves distinct, and misses further points near the edges by about 1 meV. The crystal's lattice planes lie up to 8.6 Å apart, so each k-point near a band edge was put on a line of 16 across the zone, at right angles to those planes. As a check, the sums were repeated with lines of half as many, with other random shifts. That changes the given tables of Seebeck coefficients and conductivities by 2% or less, with a coefficient's size taken as at least 86 μV/K and at most 500. Any that it changes by over 5%, or doesn't give, is null, as is an axis's coefficient wherever its conductivity is. So is any mass or power factor that rests on one, or itself changes by over 10%, or whose best doping isn't settled.", "The undoped values hang on the gap, and the coefficient above all on the assumption that electrons and holes have the same relaxation time. At 900 K they hold only for a perfect crystal, since a real one's defects can outnumber so few carriers. At 300 and 600 K so few carriers cross the gap that they aren't given."]}, "run_times": {"this_property": ["r²SCAN single point (20 atoms, 16 k-points): 22 s on 4 vCPUs (AMD EPYC).", "r²SCAN single point (20 atoms, 90 k-points): 33 s on 16 vCPUs (Intel Xeon).", "r²SCAN single point with band energies, 2 runs (20 atoms, 16 k-points): 20 s (bands at 40 k-points) and 33 s (bands at 48 k-points) on 16 vCPUs (AMD EPYC).", "r²SCAN+SOC single point with band energies, 5 runs (20 atoms, 16 k-points): from 15 s (bands at 5 k-points) to 4.4 min (bands at 72 k-points) on 16 vCPUs, summing to 11 min.", "Gaussian-process model of a hybrid's correction to the bands, 3 runs: 2 s each on 4 vCPUs (AMD EPYC), summing to 6 s.", "HSE06+SOC single point with band energies, 3 runs (20 atoms, 8 k-points, light settings): from 4.4 min (bands at 9 k-points) to 12 min (bands at 12 k-points) on 32 vCPUs (Intel Xeon), summing to 23 min.", "r²SCAN+SOC single point with band energies, 18 runs (20 atoms, 16 k-points): from 2.5 min to 9.8 min (both of those: bands at 76 k-points) on 16 vCPUs (Intel Xeon), summing to 83 min.", "BoltzTraP2, band interpolation and Boltzmann transport, 2 runs (20 atoms, 24 bands): 20 s (722 irreducible k-points) and 30 s (1,494 irreducible k-points) on 4 vCPUs (AMD EPYC).", "BoltzTraP2, band interpolation and search for valleys (20 atoms, 24 bands, 139 irreducible k-points): 4 s on 4 vCPUs (AMD EPYC).", "Together these used 37 vCPU-hours."]}}